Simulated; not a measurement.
{"formula": "PuSiPO", "space_group": "Pmc2_1", "property": "band gap", "method": {"name": "HSE06, without phonons or spin–orbit coupling", "program": "dft", "known_error": "In our tests HSE06 left no gap in two magnets that are measured to have one of about 1 eV or more."}, "notes": ["The calculation keeps the crystal's symmetry, so it could miss a gap that needs orbitals or charges to order, or atoms to pair.", "The remaining notes are on the crystal's structure and ground state.", "A partly filled 5f shell has several states in r²SCAN, and a calculation can end in one that is up to 0.1 eV per atom above the lowest, with another gap and another ranking of the magnetic orders. In our tests, r²SCAN's volumes for metals with moments on plutonium ran from 6% too small to 10% too large.", "The ground state's moments on plutonium are the spins alone, without the orbital moments that spin–orbit coupling brings. The real moments on plutonium, and their order, may be quite different, and in many such metals they vanish.", "DFT can miss strong correlation in the 5f bands of plutonium, so the real states at the Fermi level may be quite different.", "r²SCAN can give a metal moments that are too large, or that the real one lacks, and can choose the wrong order."], "structure": {"cell": {"a": 4.664, "b": 5.755, "c": 5.56}, "sites": [["Pu", "2a", 0, 0.2524, 0], ["Si", "2b", 0.5, 0.1673, 0.4407], ["P", "2a", 0, 0.2524, 0.4935], ["O", "2b", 0.5, 0.0968, 0.1143]], "relaxed_in": "r²SCAN", "starting_structure": "a calculated one from the Open Quantum Materials Database"}, "values": {"band_gap_eV": 0.0}, "ground_state": {"method": "r²SCAN", "program": "dft", "energy_above_hull_meV_per_atom": 566, "band_gap_eV": 0.0, "band_gap_with_spin_orbit_eV": 0.0, "magnetic_order": "antiferromagnetic"}, "run_times": {"this_property": ["HSE06 single point with band energies (16 atoms, 75 k-points, bands at 12 k-points, spin-polarised): 34 min on 16 vCPUs (Intel Xeon).", "HSE06 single point with band energies (16 atoms, 75 k-points, bands at 12 k-points, spin-polarised): 20 min on 32 vCPUs (Intel Xeon).", "PBEsol+U single point, 3 runs (16 atoms, 8 k-points, spin-polarised): 8 s to 2.0 min each on 4 vCPUs, summing to 2.3 min.", "PBEsol+U search for the lowest filling of the orbitals (16 atoms, 8 k-points, spin-polarised, light settings): 2.5 min on 4 vCPUs (Intel Xeon).", "Together these used 20 vCPU-hours."]}}